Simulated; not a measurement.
{"formula": "BaSrSeS", "space_group": "R3m", "property": "refractive index and optical absorption", "method": {"name": "r²SCAN+rVV10 by independent particles, moved to HSE06's gap, without excitons, local fields, phonons or spin–orbit coupling", "program": "dft", "known_error": "In our tests on 54 crystals with direct gaps over 1.2 eV, it missed the refractive index measured below the gap by 3% on average, while Abbe numbers were about a quarter too high, and absorption near the edge was often only half the measured."}, "notes": ["The onsets share the error of HSE06's gap. In our tests on 150 semiconductors to which it gave 1 to 4 eV, HSE06 missed the measured gap by 0.3 eV on average, and was up to about 1 eV too narrow in ionic ones.", "Coordinates of k are in the reciprocal axes of the conventional cell.", "The remaining notes are on the crystal's structure and ground state.", "The gap in r²SCAN+rVV10 is typically 20 to 30% too narrow, by our tests."], "caution": "Some of these results are doubtful; see the notes after them.", "values": {"refractive_index_at_long_wavelengths": 2.14, "electronic_permittivity": 4.59, "refractive_index_at_589_nm": 2.25, "refractive_index_at_589_nm_by_polarisation": {"across c": 2.24, "along c": 2.25}, "birefringence_at_long_wavelengths": 0.006, "birefringence_at_589_nm": 0.007, "abbe_number": 14, "onset_of_direct_absorption_at_1_per_μm_eV": 3.38, "onset_above_band_gap_eV": 0.4, "onset_of_direct_absorption_at_10_per_μm_eV": 3.56, "direct_absorption_at_589_nm_per_μm": 0, "efficiency_of_an_ideal_solar_cell_0.5_μm_thick_by_direct_absorption_percent": 1.6}, "structure": {"cell": {"a": 4.46, "c": 21.925}, "sites": [["Ba", "3a", 0, 0, 0], ["Sr", "3a", 0, 0, 0.4946], ["Se", "3a", 0, 0, 0.2424], ["S", "3a", 0, 0, 0.7516]], "relaxed_in": "r²SCAN+rVV10", "starting_structure": "a calculated one from the Alexandria database"}, "ground_state": {"method": "r²SCAN+rVV10", "program": "dft", "energy_above_hull_meV_per_atom": 29, "magnetic_order": "none"}, "notes_on_the_results": {"notes": ["Every transition is moved up by 0.57 eV, which makes the least direct gap 3.38 eV, as in HSE06. The band gap in HSE06 is 2.98 eV, and without phonons nothing is absorbed between the two.", "The transition across r²SCAN+rVV10's least direct gap, at the zone-boundary point k = (0, 0.5, 1), is allowed: its Kane energy 2|p|²/m is 2.98 eV, as a mean over polarisations (2.9 across c and 3.1 along c). That is summed over the 2 transitions within about 0.03 eV of the lowest.", "The polarisations' onsets lie close together: their spread, from where one reaches 1 per μm to where all do, is 0.01 eV.", "Up to 10 eV, the mean ε₂, smoothed, has a peak of 7.3 at 7.1 eV.", "Sunlight (AM1.5G) offers 2.0 mA/cm² above the band gap of 2.98 eV, of which a film 500 nm thick on a mirror, with no reflection at its front, absorbs 0.6 by direct transitions. With only the radiative loss of a perfect absorber with that gap, a film's efficiency would be 1.6%. With so indirect a gap a real film also absorbs with a phonon's help, as silicon does, and could be far more efficient.", "Spin–orbit coupling, which is left out, narrows the least direct gap by 0.12 eV, and may move the onsets by as much."]}, "run_times": {"this_property": ["HSE06 single point with band energies (4 atoms, 108 k-points, bands at 1 k-point): 14 s on 16 vCPUs (AMD EPYC).", "r²SCAN+rVV10 single point with independent-particle optics, 2 runs (4 atoms, 196 k-points): 15 s (1 k-point for the optics, 20 empty bands) and 3.5 min (33 empty bands) on 4 vCPUs (AMD EPYC).", "Together these used 19 vCPU-minutes."]}}